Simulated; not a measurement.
{"formula": "Pb2UO5", "space_group": "C2/c", "property": "Bader charges", "method": {"name": "r²SCAN, with Bader's analysis of the density", "program": "our DFT code", "known_error": "In our tests on over 100 crystals, our DFT code's and VASP's mean charges of an element differed by 0.01 e in the median, and by about 0.3 e at most, in perchlorates, where our DFT code's match a calculation with all the electrons."}, "notes": ["A Bader charge is not an oxidation state: in a salt it's usually smaller, and in an alloy it also counts how the atoms share the space.", "Our own script averages the atoms' charges, and gives any maximum of the density on a bond between two like atoms of a non-metal or metalloid to those atoms.", "The values leave out spin–orbit coupling.", "The remaining notes are on the crystal's structure and ground state.", "Where empty 5f levels set the gap, that in r²SCAN can be far narrower than a hybrid functional's, and we haven't tested it against measurement.", "With spin–orbit coupling a gap in r²SCAN is usually too narrow, so it needn't be nearer the real one than the gap without."], "caution": "The crystal's structure or ground state is in some doubt; see the notes after the results.", "structure": {"cell": {"a": 11.594, "b": 5.912, "c": 8.445, "beta": 112.44}, "sites": [["Pb", "8f", 0.1727, 0.4909, 0.3303], ["U", "4a", 0, 0, 0], ["O", "4e", 0, 0.0611, 0.25], ["O", "8f", 0.1403, 0.2279, 0.0526], ["O", "8f", 0.1448, 0.2375, 0.5968]], "relaxed_in": "r²SCAN", "starting_structure": "a calculated one from the Alexandria database"}, "values": {"mean_charges_e": {"Pb": 1.43, "U": 2.97, "O": -1.16}, "mean_basin_volumes_Å3": {"Pb": 22.5, "U": 14.4, "O": 14.9}}, "ground_state": {"method": "r²SCAN", "program": "our DFT code", "energy_above_hull_meV_per_atom": 17, "magnetic_order": "none"}, "notes_on_the_results": {"notes": ["The remaining notes are on the crystal's structure and ground state.", "The crystal's relaxation moved far from the starting structure.", "Started from a learned potential's guess instead, DFT relaxes the crystal into another form, with space group C2/c and 17.11 Å³ per atom, which is 5 meV per atom lower."]}, "run_times": {"this_property": ["Our DFT code, r²SCAN single point with Bader charges (16 atoms, 189 k-points): 25 s on 16 vCPUs (Intel Xeon)."]}}